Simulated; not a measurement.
{"formula": "CuAlSe2", "space_group": "P-4m2", "property": "barrier to an ion's migration", "of": {"ion": "Cu", "charge": 1, "mechanism": "interstitial", "path": "the easiest that leads in all three directions"}, "method": {"name": "r²SCAN+rVV10 in a supercell, on paths from nudged elastic bands in the learned potential PET-MAD", "program": "The DFT code, with UPET 0.3.1 and ASE 3.30 for the paths", "known_error": "For insulators' own interstitials we have compared only four barriers with measurements, and plain r²SCAN was 0.2 to 0.4 eV too low for F in three fluorites, and 0.06 for Ag in AgBr."}, "notes": ["The barrier is the least energy, above the lowest form of one isolated interstitial, at which the hops that were found join into one network in three directions. The energy to make the interstitial, its binding to other defects, and zero-point motion are left out.", "The supercell has 64 atoms and repeats every 11.4 Å, with the crystal's lattice held. The interstitial is made by adding Cu⁺, against a uniform background charge, so no polaron goes with it.", "The search follows a limited number of forms and hops, and can miss a lower path.", "Fixed settings of the search for hops, unless a run says otherwise: BFGS relaxes the defect's forms to 0.015 eV/Å or for 150 steps, whichever comes first. Each hop is first relaxed halfway along, in up to 5 of the roomiest ways past the atoms in between. Only hops that may bear on a barrier, and a few more, get a band, by one of those ways. Another way gets one only if its middle lies below that band's top, so a lower way can be missed. A band starts with 5 to 9 images between its ends, and has springs of 1 eV/Å² and the improved tangent. FIRE moves it to 0.3 eV/Å or for 25 steps, and then, with its top image climbing and looser limits for the others, to 0.04 eV/Å or for 80 steps. A band that passes a resting place is split there. A top image that hasn't settled is then moved on its own, by BFGS. A hop is given up if its ends relax to other places, if over 0.12 eV/Å is left on its top image, or if an atom jumps over 2.2 Å between images. In a larger cell BFGS relaxes each form and saddle to 0.01 eV/Å or for 110 steps, with a saddle kept from moving along its unstable mode, or along its band if none is found. It counts as lost there if its fastest atom's distance to one of its 4 nearest neighbours changes by over 0.3 Å. Any band still running 120 minutes into the search is stopped, and so is any relaxation at 180 minutes.", "Fixed settings of the denser bands in PET-MAD: up to 12 hops that still have no saddle, and may decide the easiest path or the barrier that was asked for, get such bands from two starts, and keep the lower. Those have 7 to 35 images between their ends, whatever number the run has set, and springs of 5 eV/Å². FIRE moves them whole for up to 250 steps, and only then do their top images climb, by BFGS. They are given up 220 minutes into the search, and in this potential the search's other two limits on time are 180 minutes longer than usual.", "Fixed settings of DFT's correction of a hop: it takes up to 10 quasi-Newton steps, which start from the potential's force constants and move no atom over 0.2 Å. They end once the next is predicted to change the energy by under 0.02 eV, or 0.06 after the last that is allowed, and that change is added. A saddle whose first forces reach 0.15 eV/Å (rms) is also tested by a step off it, if any step is left.", "The remaining notes are on the crystal's structure and ground state.", "r²SCAN+rVV10 puts Cu's and Ag's filled d levels too high, so such a compound's gap is typically 0.6 to 1.1 eV too narrow, and can close."], "caution": "Some of these results are doubtful; see the notes after them.", "structure": {"cell": {"a": 3.868, "c": 5.691}, "sites": [["Cu", "1a", 0, 0, 0], ["Al", "1b", 0.5, 0.5, 0], ["Se", "2g", 0, 0.5, 0.2667]], "relaxed_in": "r²SCAN+rVV10", "starting_structure": "a calculated one from the Alexandria database"}, "values": {"barrier_in_all_three_directions_eV": 0.51, "hops_calculated_in_DFT": [{"between": "form A and form B", "length_Å": 2.12, "saddle_above_the_lowest_form_eV": 0.31}, {"between": "form A and form B", "atoms_move_in_step": false, "atoms_move_by_Å": [4.22, 2.84], "saddle_above_the_lowest_form_eV": 0.51}], "energy_above_the_lowest_form_eV": {"form A": 0.0, "form B": 0.31}, "neighbours_of_the_ion_that_moves_fastest_at_the_saddle": {"at_the_limiting_saddle": "2 Se at 2.24 Å and 4 Al at 3.04 to 3.19 Å", "nearest_other_atom_there": "Se at 3.22 Å", "nearest_Se_there_had_they_not_moved": "1.94 Å"}, "by_the_learned_potential_alone": {"barrier_in_all_three_directions_without_size_correction_eV": 0.62, "energies_along_the_limiting_hop_without_size_correction_eV": [0.0, 0.25, 0.61, 0.38, 0.22, 0.35, 0.62, 0.27, 0.0, 0.14, 0.4, 0.55, 0.56]}}, "ground_state": {"method": "r²SCAN+rVV10", "program": "dft", "energy_above_hull_meV_per_atom": 100, "magnetic_order": "none"}, "notes_on_the_results": {"notes": ["The potential's own figures, the hops' lengths and the neighbours at the saddle come from structures that the learned potential PET-MAD relaxed and DFT didn't. The potential was trained on r²SCAN, and has no notion of charge.", "As the potential relaxes it in this supercell, without DFT, the interstitial can rest in several forms. Form A is at (0.00, 0.00, 0.50), with 4 Se at 2.45 Å and 2 Cu at 2.72 Å. Form B, which is 0.56 eV higher, is at (0.50, 0.09, 0.34), with 3 Se at 2.40 to 2.61 Å, 2 Al at 2.63 to 3.04 Å and 2 Cu at 2.60 to 2.63 Å. Form C, which is 0.77 eV higher, is at (0.50, 0.50, 0.50), with 4 Se at 2.41 Å and 2 Al at 2.96 Å.", "The path passes a resting place that DFT didn't calculate, and that the potential, on a structure that it alone relaxed, puts within 0.22 eV of the lowest form. If DFT had it lower than that form, the barrier would be higher by the difference. For the lowest interstitial, the limiting saddle, the other form and the other saddle, DFT's energy is that of a structure which the potential relaxed and DFT didn't, since DFT's forces on it were already small. As the potential relaxes it, form B has equivalent places 0.7 Å apart, which the search counts as one. No saddle was sought for the step between them, so if the path needs that step, the barrier may be higher.", "The barrier isn't corrected for the strain between the defect and its periodic copies, which is often worth 0.1 eV. The potential's correction, from a cell of 256 atoms (19.2 Å), wasn't applied, since the potential misses r²SCAN+rVV10's energy for a form or saddle here by over 0.2 eV. The potential's own barrier is about the same in both cells, at 0.62 and 0.60 eV.", "In the potential, and before any correction for the cell's size, the limiting hop has a resting place on the way, 0.62 eV below the saddle.", "On the potential's interstitial and saddle, r²SCAN+rVV10 found forces of 0.03 eV/Å (rms), for which the change from relaxing, under 0.02 eV, was only estimated.", "Of 26 candidate hops, the potential has a finished band for 15. The search dropped 10 of the 26 beforehand, for lying over about 5 eV halfway or for sliding to another resting place. With no correction for the cell's size, it has the limiting hop's top at 0.62 eV. The lowest hops that this calculation left to the potential are one from form C to form C, in which 2 atoms move, but not in step, by 3.93 and 3.93 Å, with its top at 0.82 eV; one from form C to form C, in which 2 atoms move, but not in step, by 3.94 and 3.93 Å, at 0.82 eV; one from form B to form B, of 5.47 Å along ⟨110⟩, at 0.83 eV. Those with no finished band include one from form A to form B, in which 2 atoms move, by 2.84 and 2.71 Å, whose roughly relaxed middle lies at 1.02 eV.", "No barrier is given for the easiest path, since one candidate hop's saddle wasn't reached or wasn't sought, and the learned potential's rough energy halfway along it, 0.58 eV in this supercell, leaves open that this hop gives a lower path, once 0.17 eV is allowed for that energy's error.", "To the potential this lattice is squeezed, with a mean pressure of 0.8 GPa, which can shift its own values.", "In the supercell the potential has 0.56 eV for the saddle that limits its own easiest path, and on the same structures, with no atom moved, a second potential, PET-OMat, has 0.29 eV.", "The remaining notes are on the crystal's structure and ground state.", "The crystal lies 100 meV per atom above another structure of this formula, a measured one (COD 1542202) in space group I-42d."]}, "run_times": {"this_property": ["The learned potential PET-MAD, relaxations and nudged elastic bands for an interstitial's hops, then single points of the smaller cell in PET-OMat (65 atoms, at least 15 paths, minima and saddles relaxed again with 257 atoms): 3.2 h on 16 vCPUs (AMD EPYC).", "The learned potential PET-MAD, finite-difference Hessian to precondition DFT's steps, 4 runs (65 atoms): 47 to 58 s each on 4 vCPUs (AMD EPYC), summing to 3.6 min.", "r²SCAN+rVV10 single point, 4 runs (65 atoms, 1 k-point, charged cell): 41 to 69 s each on 4 vCPUs (Intel Xeon), summing to 4.0 min.", "Together these used 52 vCPU-hours."]}}